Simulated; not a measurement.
{"material": "amorphous SiO₂/largely crystalline HfO₂ with an oxide layer of 75% Ta and 25% Sr", "family": "dipole layers between amorphous silica and largely crystalline hafnia", "design": {"dopant": "Ta", "codopant": "Sr", "share": 25}, "added_cations_1e14_per_cm2": {"Sr": 1.81, "Ta": 5.44}, "method": "Learned potentials made this structure. NEP89 quenched the two films, and PET-MAD relaxed them, and then, with every mass set to 25 u, melted the middle of the stack at 5000 K, held it at 3200 K for 4.5 ps, cooled it to 1400 K in 9 ps and then to 100 K, and relaxed it. r²SCAN at 500 eV (PAW, Γ point, dipole correction) then relaxed it for up to 12 steps, towards 0.12 eV/Å. Atoms tagged 0 stayed where the potentials put them, and those tagged 2 moved as one body. The undoped stacks' and crystalline oxides' values were calculated beforehand in the DFT code, with the same PAW files. A threshold shift is the vacuum step of a blank, which is the same stack with a layer of HfO₂, less this stack's.", "check_against_measurements": "This method missed its check: for six elements, differences between mean shifts were 0.32 V off, where 0.25 was allowed and predicting no change gives 0.44. That supports a large change's direction, and not its size. The other quantities are unchecked. Measured with Sr alone, in other stacks: the most negative of five caps of unknown dose (Kirsch et al., Applied Physics Letters, 2008), whose shifts were 0.25 to 0.6 V in size (Sivasubramani et al., VLSI Symposium 2007).", "limits": "There is no silicon channel, gate metal or fixed charge, and the layer was put at the interface by hand. The potentials have no explicit long-range electrostatics. PET-MAD's energies favour large dipoles more than r²SCAN's do, so it probably exaggerates differences between layers. The slab's free faces can set its gap. The melt's height is fixed by an assumed volume for each oxide, which the added thickness mostly repeats.", "note": "This is one small glass. Its step scatters from glass to glass by 0.6 to 1.2 V, depending on the layer, so only the mean of many is a prediction. A state's shares are as the DFT code divides it among the atoms, and another division would give other shares.", "zero_of_the_shifts": "The blank only adds HfO₂ to HfO₂, which should shift nothing, yet its vacuum step lies 0.26 ± 0.05 V from that of the stack with no layer, for an unknown cause. So the zero of these shifts is unsure by about that much, and those from the blank were mostly more negative than the measured ones.", "threshold_shift_of_all_cells_V": {"mean": -0.465, "standard_error": 0.065, "cells": 127, "mean_from_the_stack_with_no_layer": -0.205}, "r2SCAN": {"vacuum_step_hafnia_less_silica_eV": -1.437, "slab_gap_eV": 3.612, "highest_filled_state_shares": {"Si": 0.04, "O": 0.93, "Hf": 0.0, "Ta": 0.0, "Sr": 0.03}, "lowest_empty_state_shares": {"Si": 0.01, "O": 0.35, "Hf": 0.11, "Ta": 0.53, "Sr": 0.0}, "threshold_shift_V": -0.404, "largest_force_left_eV_per_angstrom": 0.052, "dopants": {"Sr": {"effective_coordination_number": 5.46, "oxygen_bond_angstrom": 2.561, "share_of_its_oxygens_on_Si": 0.64, "share_of_its_oxygens_on_Hf": 0.18}, "Ta": {"effective_coordination_number": 5.46, "oxygen_bond_angstrom": 1.971, "share_of_its_oxygens_on_Si": 0.25, "share_of_its_oxygens_on_Hf": 0.61}}, "Si_O_Si_bridges": 43, "oxygens_on_one_Si": 10, "O_O_bonds": 0}, "structure_from_the_learned_potentials": {"cell_angstrom": [10.5, 10.5, 30.0], "elements": "Si O O O O Si Si O O O Si O Si O O Si Si O Si Si O O O O O O O Si O O Si O O O O O O O Si O Si Si O O Si O Si O O O O Si O O O O Si O O O Si O O Si O O Si O O Si Si Si O O O O Hf O O Hf Hf O O O O O Hf O O O O O Hf O O O Hf O O O O O O Hf O O Hf Hf Hf O O O O O Hf O O Hf Hf Hf O O Hf O O Hf O O O O Hf Hf O O Hf O Hf O Hf Hf O Hf Hf O Ta O O O Ta O O Ta O O O O O O Ta O Sr O O Ta Sr O O O Ta", "tags": "1111101001001000110101010100110100111100100110101001001000011110010110111121112112111211121211222122111121221212211111122222212121221122221222221111111111111111111111111", "positions_angstrom": [[9.417, 3.064, 12.533], [1.532, 7.032, 16.491], [1.499, 8.493, 11.648], [5.277, 10.046, 18.456], [4.18, 4.445, 16.281], [1.683, 9.349, 6.091], [9.14, 6.908, 9.766], [3.358, 4.165, 8.687], [4.925, 0.256, 5.849], [8.419, 8.211, 10.389], [9.61, 0.079, 6.276], [5.833, 0.377, 8.316], [4.733, 1.843, 11.257], [0.012, 7.313, 8.968], [5.95, 8.423, 5.519], [5.747, 9.278, 8.585], [7.686, 1.924, 10.1], [8.599, 4.067, 13.567], [7.364, 8.308, 6.363], [5.927, 10.001, 13.073], [2.105, 6.207, 7.935], [7.192, 0.88, 17.104], [8.967, 1.576, 6.097], [9.615, 1.623, 13.151], [4.511, 8.769, 7.64], [5.414, 8.659, 10.044], [7.072, 8.589, 7.947], [4.584, 9.181, 6.046], [7.861, 0.333, 10.281], [0.332, 8.818, 14.01], [1.116, 0.447, 8.396], [5.072, 0.372, 11.978], [8.209, 4.13, 6.788], [3.106, 8.949, 5.368], [4.54, 6.078, 14.168], [0.27, 3.866, 12.137], [6.148, 2.345, 10.493], [7.393, 9.62, 12.502], [8.014, 2.541, 7.02], [8.266, 6.064, 8.688], [4.155, 7.455, 13.405], [0.682, 6.831, 7.563], [0.907, 7.991, 6.485], [9.851, 9.935, 11.663], [4.971, 7.133, 10.592], [1.533, 2.036, 8.381], [8.351, 9.602, 11.203], [8.243, 2.182, 8.591], [1.659, 5.3, 10.482], [2.145, 10.183, 7.403], [6.48, 2.259, 6.612], [0.944, 9.988, 11.376], [10.131, 0.107, 7.833], [10.202, 5.732, 6.907], [6.003, 0.202, 14.559], [7.892, 6.78, 6.194], [8.597, 5.654, 7.138], [3.987, 2.076, 7.421], [8.492, 9.428, 5.956], [9.611, 5.934, 10.985], [0.503, 5.38, 11.611], [3.968, 6.418, 9.549], [8.49, 2.88, 11.177], [5.31, 1.259, 7.053], [0.48, 10.253, 5.397], [3.619, 1.881, 10.043], [3.064, 2.584, 8.619], [1.276, 10.416, 9.889], [3.907, 7.222, 11.855], [2.675, 5.5, 9.254], [1.284, 7.867, 13.135], [5.204, 5.476, 15.543], [4.322, 8.812, 16.067], [3.959, 0.142, 20.62], [1.993, 9.286, 22.818], [2.173, 3.026, 17.171], [0.003, 6.08, 17.224], [5.07, 5.173, 18.79], [8.991, 9.286, 22.817], [0.684, 9.766, 19.063], [2.165, 6.567, 20.502], [3.743, 8.96, 24.631], [4.435, 2.833, 12.48], [3.713, 5.273, 21.072], [0.208, 0.284, 20.979], [1.989, 1.313, 22.617], [9.237, 4.693, 20.011], [0.39, 5.388, 20.927], [2.305, 5.512, 18.708], [5.492, 4.034, 22.817], [7.34, 5.187, 20.873], [8.993, 4.038, 22.82], [7.303, 6.882, 17.688], [10.382, 8.976, 17.286], [3.742, 1.267, 24.571], [0.241, 6.519, 24.581], [3.744, 10.399, 23.1], [7.374, 4.723, 17.354], [7.242, 6.518, 24.576], [1.993, 4.038, 22.815], [1.122, 8.119, 19.955], [7.148, 10.444, 20.964], [4.115, 7.749, 20.478], [5.498, 6.108, 20.491], [0.245, 3.708, 24.63], [6.499, 7.61, 19.446], [5.492, 7.814, 24.207], [0.241, 10.401, 23.101], [6.969, 2.786, 17.816], [7.241, 3.708, 24.632], [2.501, 9.685, 17.962], [0.241, 8.962, 24.63], [8.99, 1.314, 22.62], [1.691, 1.057, 19.188], [3.68, 0.919, 18.684], [3.058, 2.966, 19.724], [10.185, 2.833, 20.614], [8.799, 1.103, 20.506], [5.462, 9.314, 20.286], [8.991, 7.814, 24.207], [8.993, 6.565, 22.623], [3.744, 6.518, 24.579], [5.492, 2.562, 24.206], [5.49, 1.313, 22.62], [0.242, 1.268, 24.573], [1.505, 2.167, 20.781], [7.24, 8.959, 24.631], [8.587, 2.901, 16.237], [5.49, 6.561, 22.623], [9.094, 6.377, 18.761], [8.992, 2.563, 24.206], [1.991, 7.815, 24.21], [9.244, 10.485, 15.23], [5.035, 2.567, 18.295], [0.242, 5.153, 23.108], [5.493, 9.284, 22.815], [3.743, 5.152, 23.105], [7.243, 1.267, 24.577], [2.297, 8.823, 16.176], [7.243, 5.15, 23.105], [1.991, 6.565, 22.626], [1.992, 2.563, 24.203], [7.243, 10.401, 23.103], [3.742, 3.709, 24.63], [8.368, 4.577, 15.472], [0.899, 6.312, 12.889], [10.408, 4.626, 15.755], [9.074, 10.235, 19.058], [3.563, 4.169, 18.241], [7.968, 2.7, 19.486], [10.175, 1.241, 17.427], [8.863, 10.158, 17.023], [6.228, 6.297, 11.03], [4.277, 0.939, 16.566], [10.324, 4.199, 18.229], [8.762, 6.434, 16.115], [5.269, 8.587, 13.49], [7.386, 8.854, 16.922], [5.584, 10.141, 16.39], [1.865, 0.035, 15.212], [3.259, 2.264, 14.721], [6.473, 4.639, 14.883], [5.761, 6.637, 16.477], [0.315, 2.856, 16.752], [6.347, 4.42, 12.286], [1.477, 0.474, 12.543], [0.73, 2.183, 15.009], [2.7, 7.939, 14.014], [0.3, 0.393, 14.142]]}, "structure_after_r2SCAN": {"cell_angstrom": [10.5, 10.5, 30.0], "elements": "Si O O O O Si Si O O O Si O Si O O Si Si O Si Si O O O O O O O Si O O Si O O O O O O O Si O Si Si O O Si O Si O O O O Si O O O O Si O O O Si O O Si O O Si O O Si Si Si O O O O Hf O O Hf Hf O O O O O Hf O O O O O Hf O O O Hf O O O O O O Hf O O Hf Hf Hf O O O O O Hf O O Hf Hf Hf O O Hf O O Hf O O O O Hf Hf O O Hf O Hf O Hf Hf O Hf Hf O Ta O O O Ta O O Ta O O O O O O Ta O Sr O O Ta Sr O O O Ta", "tags": "1111101001001000110101010100110100111100100110101001001000011110010110111121112112111211121211222122111121221212211111122222212121221122221222221111111111111111111111111", "positions_angstrom": [[9.468, 3.075, 12.483], [1.665, 7.068, 16.419], [1.537, 8.457, 11.615], [5.387, 10.086, 18.366], [4.283, 4.484, 16.2], [1.683, 9.349, 6.091], [9.142, 6.905, 9.764], [3.358, 4.165, 8.687], [4.925, 0.256, 5.849], [8.429, 8.214, 10.374], [9.61, 0.079, 6.276], [5.833, 0.377, 8.316], [4.76, 1.86, 11.225], [0.012, 7.313, 8.968], [5.95, 8.423, 5.519], [5.747, 9.278, 8.585], [7.7, 1.921, 10.09], [8.673, 4.106, 13.493], [7.364, 8.308, 6.363], [5.981, 10.024, 13.018], [2.105, 6.207, 7.935], [7.3, 0.932, 17.02], [8.967, 1.576, 6.097], [9.691, 1.637, 13.097], [4.511, 8.769, 7.64], [5.419, 8.661, 10.041], [7.072, 8.589, 7.947], [4.584, 9.181, 6.046], [7.898, 0.336, 10.27], [0.427, 8.835, 13.994], [1.116, 0.447, 8.396], [5.121, 0.397, 11.935], [8.209, 4.13, 6.788], [3.106, 8.949, 5.368], [4.634, 6.1, 14.101], [0.324, 3.856, 12.068], [6.165, 2.354, 10.451], [7.449, 9.626, 12.479], [8.014, 2.541, 7.02], [8.266, 6.064, 8.688], [4.222, 7.465, 13.342], [0.682, 6.831, 7.563], [0.907, 7.991, 6.485], [9.901, 9.917, 11.64], [4.999, 7.118, 10.541], [1.533, 2.036, 8.381], [8.398, 9.605, 11.181], [8.243, 2.182, 8.591], [1.676, 5.34, 10.488], [2.145, 10.183, 7.403], [6.48, 2.259, 6.612], [0.991, 9.954, 11.349], [10.131, 0.107, 7.833], [10.202, 5.732, 6.907], [6.083, 0.24, 14.488], [7.892, 6.78, 6.194], [8.597, 5.654, 7.138], [3.987, 2.076, 7.421], [8.492, 9.428, 5.956], [9.621, 5.946, 10.993], [0.519, 5.394, 11.607], [3.99, 6.406, 9.51], [8.507, 2.881, 11.157], [5.31, 1.259, 7.053], [0.48, 10.253, 5.397], [3.625, 1.883, 10.039], [3.064, 2.584, 8.619], [1.313, 10.394, 9.868], [3.946, 7.194, 11.809], [2.675, 5.5, 9.254], [1.343, 7.858, 13.114], [5.313, 5.512, 15.467], [4.432, 8.845, 15.987], [4.058, 0.174, 20.525], [2.12, 9.324, 22.693], [2.279, 3.083, 17.067], [0.118, 6.144, 17.128], [5.198, 5.238, 18.663], [9.119, 9.324, 22.691], [0.804, 9.792, 18.964], [2.298, 6.607, 20.388], [3.871, 8.998, 24.506], [4.486, 2.867, 12.438], [3.841, 5.298, 20.949], [0.336, 0.323, 20.861], [2.116, 1.352, 22.491], [9.362, 4.745, 19.903], [0.52, 5.428, 20.806], [2.419, 5.55, 18.601], [5.62, 4.072, 22.692], [7.456, 5.224, 20.751], [9.12, 4.076, 22.695], [7.414, 6.936, 17.598], [10.478, 9.005, 17.199], [3.869, 1.305, 24.446], [0.369, 6.557, 24.456], [3.871, 10.437, 22.975], [7.502, 4.775, 17.264], [7.37, 6.556, 24.451], [2.121, 4.076, 22.69], [1.237, 8.147, 19.85], [7.275, 10.486, 20.845], [4.224, 7.782, 20.372], [5.618, 6.148, 20.374], [0.372, 3.746, 24.505], [6.615, 7.665, 19.357], [5.619, 7.852, 24.082], [0.369, 10.439, 22.976], [7.088, 2.836, 17.717], [7.368, 3.746, 24.507], [2.614, 9.709, 17.877], [0.369, 9.0, 24.505], [9.117, 1.352, 22.495], [1.79, 1.104, 19.05], [3.787, 0.966, 18.583], [3.18, 2.994, 19.619], [10.317, 2.873, 20.496], [8.92, 1.157, 20.39], [5.574, 9.358, 20.189], [9.119, 7.852, 24.082], [9.121, 6.603, 22.497], [3.871, 6.556, 24.454], [5.619, 2.6, 24.081], [5.617, 1.351, 22.495], [0.369, 1.306, 24.448], [1.627, 2.196, 20.658], [7.368, 8.997, 24.506], [8.694, 2.956, 16.144], [5.617, 6.599, 22.498], [9.212, 6.436, 18.666], [9.12, 2.601, 24.081], [2.119, 7.853, 24.085], [9.325, 10.49, 15.14], [5.155, 2.622, 18.194], [0.37, 5.191, 22.982], [5.621, 9.322, 22.689], [3.871, 5.19, 22.98], [7.37, 1.305, 24.452], [2.407, 8.863, 16.092], [7.37, 5.188, 22.98], [2.118, 6.603, 22.5], [2.12, 2.601, 24.077], [7.371, 10.439, 22.978], [3.87, 3.747, 24.505], [8.47, 4.641, 15.39], [0.925, 6.305, 12.898], [10.506, 4.675, 15.666], [9.198, 10.296, 18.953], [3.687, 4.212, 18.148], [8.083, 2.746, 19.379], [10.266, 1.292, 17.296], [8.962, 10.204, 16.937], [6.272, 6.303, 10.969], [4.379, 0.978, 16.492], [10.436, 4.25, 18.13], [8.865, 6.493, 16.021], [5.312, 8.615, 13.41], [7.475, 8.906, 16.834], [5.684, 10.172, 16.32], [1.967, 0.085, 15.16], [3.361, 2.319, 14.663], [6.563, 4.658, 14.811], [5.879, 6.678, 16.386], [0.418, 2.913, 16.656], [6.411, 4.427, 12.227], [1.551, 0.448, 12.492], [0.833, 2.228, 14.914], [2.775, 7.938, 13.962], [0.396, 0.429, 14.093]]}, "run_times": ["melt and quench of 2 cells with the learned potential PET-MAD, 64 runs (169 atoms): 2,132 to 3,980 s each on 4 vCPUs (AMD EPYC, Intel Xeon).", "r²SCAN relaxation, 128 runs (169 atoms): 130 to 752 s each on 16 vCPUs (AMD EPYC, Intel Xeon).", "HSE06 single point, 4 runs (169 atoms): 419 to 652 s each on 16 vCPUs (AMD EPYC)."]}